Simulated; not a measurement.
{"formula": "Zr2InC", "space_group": "P6_3/mmc", "property": "Seebeck coefficient against doping and temperature", "of": {"carriers": "electrons"}, "method": {"name": "Boltzmann equation at a constant relaxation time, on HSE06's bands with spin–orbit coupling, as our own script fitted them to its levels and r²SCAN's", "program": "The DFT code and BoltzTraP2 26.3.1", "known_error": "In our tests on five undoped semimetals at 300 K, it had the wrong sign in two, and missed the measured coefficients by 8 to 79 μV/K, while it gave another, Fe₂VAl, a false gap of about 1 eV. In later tests with the DFT code on ScAs and WSi₂, whose bands overlap by over 1 eV, it had the right signs, and missed their small coefficients by up to 7 μV/K. Our only test on a doped crystal whose bands overlap by over 0.1 eV in r²SCAN was Cu₃SbSe₄, which is really a semiconductor, and there it missed measured coefficients by up to 370 μV/K. Our checks add no k-points between the lines that a note describes, so a value can occasionally be off by several times what they show, above all where many bands cross near an edge, as in a supercell."}, "notes": ["Each mass is that of one parabolic band with as many electrons and the same conductivity or Seebeck coefficient. Those are of the electrons alone, and count the undoped crystal's own among them. The Seebeck mass is null where no such band was found.", "The values without an axis are for grains of all orientations side by side.", "While one sign of carrier conducts, the coefficient depends on how the relaxation time changes with energy, and not on its length. The second set of values has scattering in proportion to the density of states, which in doped crystals missed measurements by more, nearly always falling short, and sometimes had the wrong sign. Among undoped semimetals it had the measured sign in CoSi, NbP, NbAs, TaAs and ScAs, but on r²SCAN's bands not in Fe₂VAl.", "Doping only moves the Fermi level in the static crystal's bands, which is crude at 10²¹ per cm³. Phonon drag and polarons are left out, and whether the crystal can be so doped or so heated isn't calculated."], "caution": "Some of these results are doubtful; see the notes after them.", "values": {"net_doping_per_cm3": [1e+18, 1e+19, 1e+20, 1e+21], "seebeck_coefficient_microvolt_per_K": {"300 K": [-1, -1, -1, 1], "600 K": [2, 2, 2, 3], "900 K": [7, 7, 7, 6]}, "seebeck_coefficient_with_scattering_by_density_of_states_microvolt_per_K": {"300 K": [-13, -13, -13, -7], "600 K": [-18, -18, -17, -9], "900 K": [-17, -17, -16, -9]}, "seebeck_coefficient_by_axis_microvolt_per_K": {"a": {"300 K": [0, 0, 0, 2], "600 K": [3, 3, 3, 4], "900 K": [9, 9, 9, 8]}, "c": {"300 K": [-12, -12, -11, -4], "600 K": [-12, -12, -12, -8], "900 K": [-12, -12, -12, -13]}}, "conductivity_over_relaxation_time_1e18_per_ohm_m_s": {"300 K": [320, 320, 320, 320], "600 K": [320, 320, 320, 320], "900 K": [320, 320, 320, 320]}, "conductivity_over_relaxation_time_by_axis_1e18_per_ohm_m_s": {"a": {"300 K": [450, 450, 450, 440], "600 K": [450, 450, 450, 440], "900 K": [450, 450, 450, 440]}, "c": {"300 K": [74, 74, 75, 82], "600 K": [74, 74, 75, 79], "900 K": [75, 75, 76, 79]}}, "undoped_seebeck_coefficient_microvolt_per_K": {"300 K": -1, "600 K": 2, "900 K": 7}, "undoped_seebeck_coefficient_with_scattering_by_density_of_states_microvolt_per_K": {"300 K": -13, "600 K": -18, "900 K": -17}, "undoped_seebeck_coefficient_by_axis_microvolt_per_K": {"a": {"300 K": 0, "600 K": 3, "900 K": 9}, "c": {"300 K": -12, "600 K": -12, "900 K": -12}}, "undoped_conductivity_over_relaxation_time_1e18_per_ohm_m_s": {"300 K": 320, "600 K": 320, "900 K": 320}, "undoped_conductivity_over_relaxation_time_by_axis_1e18_per_ohm_m_s": {"a": {"300 K": 450, "600 K": 450, "900 K": 450}, "c": {"300 K": 74, "600 K": 74, "900 K": 75}}, "undoped_carriers_of_each_sign_per_cm3": {"300 K": 8.1e+21, "600 K": 8.1e+21, "900 K": 8.2e+21}, "fermi_level_above_the_conduction_band_bottom_eV": {"300 K": [1.17, 1.17, 1.18, 1.25], "600 K": [1.18, 1.18, 1.18, 1.25], "900 K": [1.18, 1.18, 1.19, 1.26]}, "conductivity_mass_in_electron_masses": {"300 K": [1.6, 1.6, 1.6, 1.7], "600 K": [1.6, 1.6, 1.7, 1.7], "900 K": [1.6, 1.6, 1.6, 1.7]}, "seebeck_mass_in_electron_masses": {"300 K": [null, null, null, null], "600 K": [null, null, null, null], "900 K": [null, null, null, null]}, "highest_power_factor_over_relaxation_time_1e10_W_per_m_K2_s": {"300 K": null}, "doping_at_that_power_factor_per_cm3": {"300 K": null}, "seebeck_coefficient_at_that_power_factor_microvolt_per_K": {"300 K": null}, "overlap_of_these_bands_eV": 2.47}, "structure": {"cell": {"a": 3.363, "c": 15.029}, "sites": [["Zr", "4f", "1/3", "2/3", 0.5824], ["In", "2c", "1/3", "2/3", 0.25], ["C", "2a", 0, 0, 0]], "relaxed_in": "r²SCAN", "starting_structure": "a calculated one from the Materials Project"}, "ground_state": {"method": "r²SCAN", "program": "dft", "energy_above_hull_meV_per_atom": 0, "magnetic_order": "none"}, "notes_on_the_results": {"notes": ["The bands are r²SCAN's, corrected by a fit to HSE06's own levels at 54 k-points. Near the edges the fit misses a point that is left out of it by about 12 meV, on average.", "The bands have an overlap of 2.47 eV, against an overlap of 2.08 eV in r²SCAN with spin–orbit coupling. A narrow gap or an overlap can change much with the method, and these results with it. HSE06 was made self-consistent on a thin k-mesh, which can widen a narrow gap by about 0.05 eV.", "The sums count the calculated bands' states within 1.2 eV of the band edges, with BoltzTraP2's limit on the Fermi function's argument (fd._FD_XMAX) set to 60. For the second set, our script finds the mean squared velocity at each energy in bins of 0.005 meV, on up to eight randomly shifted k-meshes.", "BoltzTraP2 interpolated the bands from 2,334 k-points that symmetry leaves distinct, and misses further points in and around the overlap by about 8 meV. The crystal's lattice planes lie up to 15.0 Å apart, so each k-point near a band edge was put on a line of 12 across the zone, at right angles to those planes. As a check, the sums were repeated with lines of half as many, and with a Fourier series that is smoother from one line to the next, and on a coarser mesh of the interpolated bands, each time with other random shifts. That changes the given tables of Seebeck coefficients and conductivities by 5% or less, with a coefficient's size taken as at least 86 μV/K and at most 500. Any that it changes by over 5%, or doesn't give, is null, as is an axis's coefficient wherever its conductivity is. So is any mass or power factor that rests on one, or itself changes by over 10%, or whose best doping isn't settled.", "If the real crystal has a gap, even HSE06 may leave it too narrow or closed, since the structure was relaxed without one, which can move the bonds that set it.", "The undoped crystal's own electrons and holes change the coefficient by 10 μV/K or more up to 10²¹ per cm³ at 300 K, up to 10²¹ at 600 K and up to 10²¹ at 900 K, and the second set's often at heavier doping and lower temperature too. Those values, of which some even have their sign reversed, hang on the overlap, and on giving electrons and holes the same relaxation time.", "The undoped values hang on the overlap, and the coefficient above all on the assumption that electrons and holes have the same relaxation time. At 600 and 900 K the two sets disagree even in its sign, so the bands alone don't settle it.", "The highest power factor is sought among the dopings of 10¹⁷ to 10²¹ per cm³ that give the coefficient the carriers' own sign, and leave the Fermi level within 0.5 eV of the overlap. At 600 and 900 K there is no such doping."]}, "run_times": {"this_property": ["r²SCAN+SOC single point with band energies, 22 runs (8 atoms, 432 k-points): from 8 s (bands at 6 k-points) to 56 s (bands at 148 k-points) on 16 vCPUs, summing to 8.9 min.", "Gaussian-process model of a hybrid's correction to the bands, 4 runs: 2 s each on 4 vCPUs (AMD EPYC), summing to 8 s.", "HSE06+SOC single point with band energies, 3 runs (8 atoms, 54 k-points, light settings): from 5.2 min (bands at 12 k-points) to 8.6 min (bands at 18 k-points) on 16 vCPUs (AMD EPYC), summing to 19 min.", "BoltzTraP2, band interpolation and Boltzmann transport, 2 runs (8 atoms, 12 bands, 2,334 irreducible k-points): 3.1 to 4.3 min each on 16 vCPUs (AMD EPYC).", "BoltzTraP2, band interpolation and Boltzmann transport, 2 runs (8 atoms, 12 bands): 1.7 min (2,334 irreducible k-points) and 3.2 min (1,920 irreducible k-points) on 4 vCPUs.", "Together these used 9.8 vCPU-hours."]}}